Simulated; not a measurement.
{"formula": "BaBe2Si2O7", "space_group": "Pmn2_1", "property": "infrared spectrum", "method": {"name": "r²SCAN, from the harmonic vibrations at Γ and the Born charges", "program": "dft", "known_error": "In our tests of r²SCAN on 200 measured infrared and Raman lines of 41 crystals, half of the frequencies were within 1.6% and nine in ten within 7%, soft ones worst, but no intensity was compared with a measurement."}, "notes": ["By symmetry, the optical modes are 17A2, seen in Raman spectra alone; and 18A1 + 16B1 + 18B2, seen in both Raman and infrared spectra.", "Only a few kinds of bond are examined in naming a mode's motion, so it may also stretch others.", "The lines are at their harmonic, transverse frequencies. Stability away from Γ wasn't calculated. Intensities are areas, averaged over directions and for a mole of the formula as it's written. A relative one has the largest as 100, and is null where symmetry forbids the line. Brackets give the direction of the field that is absorbed. Only the main shares of the kinetic energy are given.", "The remaining notes are on the crystal's structure and ground state.", "The gap in r²SCAN is typically 20 to 30% too narrow, by our tests."], "structure": {"cell": {"a": 11.648, "b": 4.918, "c": 4.675}, "sites": [["Ba", "2a", 0, 0.2027, 0], ["Be", "4b", 0.2491, 0.8308, 0.007], ["Si", "4b", 0.1285, 0.675, 0.5209], ["O", "2a", 0, 0.7751, 0.4093], ["O", "4b", 0.133, 0.7302, 0.8603], ["O", "4b", 0.1394, 0.3553, 0.4522], ["O", "4b", 0.2231, 0.8663, 0.3579]], "relaxed_in": "r²SCAN", "starting_structure": "a measured one from the Crystallography Open Database"}, "values": {"infrared_active_lines": 52, "strongest_line_cm-1": 900, "its_intensity_km_per_mol": 1881, "total_intensity_km_per_mol": 9014, "highest_polar_longitudinal_frequency_cm-1": 1097, "lines": [{"frequency_cm-1": 73, "symmetry": "A1 (∥ c)", "relative_intensity": 0, "raman_active": true, "kinetic_energy": "Ba 97%"}, {"frequency_cm-1": 80, "symmetry": "B2 (∥ b)", "relative_intensity": 0, "raman_active": true, "kinetic_energy": "Ba 97%"}, {"frequency_cm-1": 95, "symmetry": "B1 (∥ a)", "relative_intensity": 5, "raman_active": true, "kinetic_energy": "Ba 54%, O 29%"}, {"frequency_cm-1": 99, "symmetry": "A2", "relative_intensity": null, "raman_active": true, "kinetic_energy": "Ba 89%"}, {"frequency_cm-1": 104, "symmetry": "B2 (∥ b)", "relative_intensity": 6, "raman_active": true, "kinetic_energy": "Ba 57%, O 28%"}, {"frequency_cm-1": 109, "symmetry": "A1 (∥ c)", "relative_intensity": 6, "raman_active": true, "kinetic_energy": "Ba 56%, O 30%"}, {"frequency_cm-1": 119, "symmetry": "B1 (∥ a)", "relative_intensity": 0, "raman_active": true, "kinetic_energy": "O 62%, Si 24%"}, {"frequency_cm-1": 124, "symmetry": "A2", "relative_intensity": null, "raman_active": true, "kinetic_energy": "O 57%, Si 24%"}, {"frequency_cm-1": 177, "symmetry": "A2", "relative_intensity": null, "raman_active": true, "kinetic_energy": "O 73%, Si 25%"}, {"frequency_cm-1": 192, "symmetry": "B2 (∥ b)", "relative_intensity": 0, "raman_active": true, "kinetic_energy": "O 78%, Si 18%"}, {"frequency_cm-1": 205, "symmetry": "B1 (∥ a)", "relative_intensity": 1, "raman_active": true, "kinetic_energy": "O 89%"}, {"frequency_cm-1": 206, "symmetry": "A1 (∥ c)", "relative_intensity": 0, "raman_active": true, "kinetic_energy": "O 66%, Si 30%"}, {"frequency_cm-1": 208, "symmetry": "B2 (∥ b)", "relative_intensity": 0, "raman_active": true, "kinetic_energy": "O 83%"}, {"frequency_cm-1": 211, "symmetry": "A1 (∥ c)", "relative_intensity": 0, "raman_active": true, "kinetic_energy": "O 92%"}, {"frequency_cm-1": 227, "symmetry": "A2", "relative_intensity": null, "raman_active": true, "kinetic_energy": "O 82%"}, {"frequency_cm-1": 240, "symmetry": "B2 (∥ b)", "relative_intensity": 0, "raman_active": true, "kinetic_energy": "O 73%, Si 16%"}, {"frequency_cm-1": 271, "symmetry": "A1 (∥ c)", "relative_intensity": 0, "raman_active": true, "kinetic_energy": "O 91%"}, {"frequency_cm-1": 303, "symmetry": "B1 (∥ a)", "relative_intensity": 0, "raman_active": true, "kinetic_energy": "O 61%, Si 34%"}, {"frequency_cm-1": 305, "symmetry": "A2", "relative_intensity": null, "raman_active": true, "kinetic_energy": "O 87%"}, {"frequency_cm-1": 330, "symmetry": "A1 (∥ c)", "relative_intensity": 0, "raman_active": true, "kinetic_energy": "O 99%"}, {"frequency_cm-1": 344, "symmetry": "A2", "relative_intensity": null, "raman_active": true, "kinetic_energy": "O 59%, Si 36%"}, {"frequency_cm-1": 348, "symmetry": "B2 (∥ b)", "relative_intensity": 0, "raman_active": true, "kinetic_energy": "O 88%"}, {"frequency_cm-1": 372, "symmetry": "A1 (∥ c)", "relative_intensity": 0, "raman_active": true, "kinetic_energy": "O 82%"}, {"frequency_cm-1": 383, "symmetry": "A2", "relative_intensity": null, "raman_active": true, "kinetic_energy": "O 69%, Si 21%"}, {"frequency_cm-1": 390, "symmetry": "B1 (∥ a)", "relative_intensity": 0, "raman_active": true, "kinetic_energy": "O 95%"}, {"frequency_cm-1": 391, "symmetry": "B2 (∥ b)", "relative_intensity": 0, "raman_active": true, "kinetic_energy": "O 92%"}, {"frequency_cm-1": 429, "symmetry": "A1 (∥ c)", "relative_intensity": 0, "raman_active": true, "kinetic_energy": "O 66%, Si 26%"}, {"frequency_cm-1": 432, "symmetry": "B1 (∥ a)", "relative_intensity": 11, "raman_active": true, "kinetic_energy": "O 76%, Si 15%"}, {"frequency_cm-1": 437, "symmetry": "B2 (∥ b)", "relative_intensity": 8, "raman_active": true, "kinetic_energy": "O 89%"}, {"frequency_cm-1": 446, "symmetry": "A2", "relative_intensity": null, "raman_active": true, "kinetic_energy": "O 67%, Si 19%"}, {"frequency_cm-1": 457, "symmetry": "A1 (∥ c)", "relative_intensity": 12, "raman_active": true, "kinetic_energy": "O 75%"}, {"frequency_cm-1": 464, "symmetry": "B1 (∥ a)", "relative_intensity": 8, "raman_active": true, "kinetic_energy": "O 65%, Si 32%"}, {"frequency_cm-1": 470, "symmetry": "B2 (∥ b)", "relative_intensity": 4, "raman_active": true, "kinetic_energy": "O 86%"}, {"frequency_cm-1": 495, "symmetry": "B1 (∥ a)", "relative_intensity": 3, "raman_active": true, "kinetic_energy": "O 68%, Si 20%"}, {"frequency_cm-1": 515, "symmetry": "A1 (∥ c)", "relative_intensity": 3, "raman_active": true, "kinetic_energy": "O 55%, Be 32%"}, {"frequency_cm-1": 518, "symmetry": "A2", "relative_intensity": null, "raman_active": true, "kinetic_energy": "O 47%, Be 32%, Si 21%"}, {"frequency_cm-1": 546, "symmetry": "B2 (∥ b)", "relative_intensity": 5, "raman_active": true, "kinetic_energy": "O 60%, Be 20%, Si 20%"}, {"frequency_cm-1": 575, "symmetry": "A1 (∥ c)", "relative_intensity": 0, "raman_active": true, "kinetic_energy": "O 56%, Be 35%"}, {"frequency_cm-1": 577, "symmetry": "A2", "relative_intensity": null, "raman_active": true, "kinetic_energy": "O 77%"}, {"frequency_cm-1": 604, "symmetry": "B1 (∥ a)", "relative_intensity": 0, "raman_active": true, "kinetic_energy": "O 72%, Si 18%"}, {"frequency_cm-1": 612, "symmetry": "B2 (∥ b)", "relative_intensity": 20, "raman_active": true, "kinetic_energy": "O 74%, Si 17%"}, {"frequency_cm-1": 618, "symmetry": "A2", "relative_intensity": null, "raman_active": true, "kinetic_energy": "Be 52%, O 46%", "motion": "stretches Be–O"}, {"frequency_cm-1": 619, "symmetry": "A1 (∥ c)", "relative_intensity": 38, "raman_active": true, "kinetic_energy": "O 55%, Be 42%", "motion": "stretches Be–O"}, {"frequency_cm-1": 688, "symmetry": "A1 (∥ c)", "relative_intensity": 25, "raman_active": true, "kinetic_energy": "O 56%, Si 32%"}, {"frequency_cm-1": 693, "symmetry": "B2 (∥ b)", "relative_intensity": 6, "raman_active": true, "kinetic_energy": "O 46%, Si 40%"}, {"frequency_cm-1": 710, "symmetry": "B1 (∥ a)", "relative_intensity": 1, "raman_active": true, "kinetic_energy": "Be 80%", "motion": "stretches Be–O"}, {"frequency_cm-1": 721, "symmetry": "B1 (∥ a)", "relative_intensity": 16, "raman_active": true, "kinetic_energy": "Be 73%, O 21%", "motion": "stretches Be–O"}, {"frequency_cm-1": 723, "symmetry": "B2 (∥ b)", "relative_intensity": 42, "raman_active": true, "kinetic_energy": "Be 74%, O 19%", "motion": "stretches Be–O"}, {"frequency_cm-1": 736, "symmetry": "A2", "relative_intensity": null, "raman_active": true, "kinetic_energy": "Be 65%, O 29%", "motion": "stretches Be–O"}, {"frequency_cm-1": 745, "symmetry": "B2 (∥ b)", "relative_intensity": 0, "raman_active": true, "kinetic_energy": "Be 60%, O 30%", "motion": "stretches Be–O"}, {"frequency_cm-1": 766, "symmetry": "A1 (∥ c)", "relative_intensity": 4, "raman_active": true, "kinetic_energy": "Be 51%, O 28%, Si 21%", "motion": "stretches Be–O"}, {"frequency_cm-1": 766, "symmetry": "B1 (∥ a)", "relative_intensity": 19, "raman_active": true, "kinetic_energy": "Be 53%, O 44%", "motion": "stretches Be–O"}, {"frequency_cm-1": 797, "symmetry": "A2", "relative_intensity": null, "raman_active": true, "kinetic_energy": "Be 79%, O 15%", "motion": "stretches Be–O"}, {"frequency_cm-1": 806, "symmetry": "B2 (∥ b)", "relative_intensity": 0, "raman_active": true, "kinetic_energy": "O 46%, Be 37%, Si 17%"}, {"frequency_cm-1": 812, "symmetry": "A1 (∥ c)", "relative_intensity": 0, "raman_active": true, "kinetic_energy": "Be 75%, O 19%", "motion": "stretches Be–O"}, {"frequency_cm-1": 900, "symmetry": "B1 (∥ a)", "relative_intensity": 100, "raman_active": true, "kinetic_energy": "O 65%, Si 19%, Be 16%", "motion": "stretches Si–O"}, {"frequency_cm-1": 920, "symmetry": "A2", "relative_intensity": null, "raman_active": true, "kinetic_energy": "O 81%", "motion": "stretches Si–O"}, {"frequency_cm-1": 934, "symmetry": "A2", "relative_intensity": null, "raman_active": true, "kinetic_energy": "O 70%, Si 29%", "motion": "stretches Si–O"}, {"frequency_cm-1": 935, "symmetry": "A1 (∥ c)", "relative_intensity": 31, "raman_active": true, "kinetic_energy": "O 56%, Si 43%", "motion": "stretches Si–O"}, {"frequency_cm-1": 953, "symmetry": "B1 (∥ a)", "relative_intensity": 0, "raman_active": true, "kinetic_energy": "O 64%, Si 36%", "motion": "stretches Si–O"}, {"frequency_cm-1": 960, "symmetry": "A1 (∥ c)", "relative_intensity": 13, "raman_active": true, "kinetic_energy": "O 78%, Si 18%", "motion": "stretches Si–O"}, {"frequency_cm-1": 963, "symmetry": "B2 (∥ b)", "relative_intensity": 21, "raman_active": true, "kinetic_energy": "O 62%, Si 37%", "motion": "stretches Si–O"}, {"frequency_cm-1": 976, "symmetry": "A2", "relative_intensity": null, "raman_active": true, "kinetic_energy": "O 61%, Si 38%", "motion": "stretches Si–O"}, {"frequency_cm-1": 980, "symmetry": "A1 (∥ c)", "relative_intensity": 25, "raman_active": true, "kinetic_energy": "O 61%, Si 39%", "motion": "stretches Si–O"}, {"frequency_cm-1": 986, "symmetry": "B1 (∥ a)", "relative_intensity": 0, "raman_active": true, "kinetic_energy": "O 73%", "motion": "stretches Si–O"}, {"frequency_cm-1": 999, "symmetry": "B1 (∥ a)", "relative_intensity": 0, "raman_active": true, "kinetic_energy": "O 64%, Si 33%", "motion": "stretches Si–O"}, {"frequency_cm-1": 1002, "symmetry": "B2 (∥ b)", "relative_intensity": 44, "raman_active": true, "kinetic_energy": "O 61%, Si 39%", "motion": "stretches Si–O"}, {"frequency_cm-1": 1013, "symmetry": "A2", "relative_intensity": null, "raman_active": true, "kinetic_energy": "O 71%, Si 28%", "motion": "stretches Si–O"}, {"frequency_cm-1": 1055, "symmetry": "B2 (∥ b)", "relative_intensity": 0, "raman_active": true, "kinetic_energy": "O 49%, Be 38%", "motion": "stretches Be–O"}]}, "ground_state": {"method": "r²SCAN", "program": "dft", "energy_above_hull_meV_per_atom": 0, "magnetic_order": "none"}, "notes_on_the_results": {"notes": ["The Born charges, as means over directions and each element's atoms, are 2.73 for Ba, 1.91 for Be, 3.11 for Si and −1.82 for O. A line's dipole needn't follow from the mean Born charges, since their principal values run from −2.62 to −1.26 for O."]}, "run_times": {"this_property": ["r²SCAN DFPT Γ-point phonons, permittivity and Born charges with their ground state (24 atoms, 32 k-points, further k-points of its own for the field's response): 42 s on 16 vCPUs (AMD EPYC)."]}}